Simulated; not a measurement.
{"formula": "K2LaAcS4", "space_group": "P2/m", "property": "electric field gradients and quadrupole couplings", "method": {"name": "r²SCAN+rVV10", "program": "dft", "known_error": "In our tests on 74 crystals, 83 quadrupole couplings of various elements lay typically 10% from the measured ones, and within 25% four times in five, though small ones can be far off."}, "notes": ["The gradients are for atoms at rest. Vzz is the tensor's principal value of largest size. A coupling is the size of eQVzz/h, for the isotope's tabulated quadrupole moment Q (Stone, IAEA, INDC(NDS)-0833, 2021). A site's number counts its element's sites in the structure's order.", "We haven't compared a gradient at Ac with measurement, so the known error doesn't cover it.", "The values leave out spin–orbit coupling.", "The remaining notes are on the crystal's structure and ground state.", "The gap in r²SCAN+rVV10 is typically 20 to 30% too narrow, by our tests."], "structure": {"cell": {"a": 7.521, "b": 4.341, "c": 7.693, "beta": 109.01}, "sites": [["K", "1a", 0, 0, 0], ["K", "1e", 0.5, 0.5, 0], ["La", "1f", 0, 0.5, 0.5], ["Ac", "1g", 0.5, 0, 0.5], ["S", "2m", 0.2313, 0, 0.7131], ["S", "2n", 0.2542, 0.5, 0.2831]], "relaxed_in": "r²SCAN+rVV10", "starting_structure": "a calculated one from the Alexandria database"}, "values": {"sites": {"K1": {"Vzz_1e21_V_per_m2": -0.97, "asymmetry": 0.27, "isotope": "39K", "quadrupole_coupling_size_MHz": 1.42, "highest_NQR_line_MHz": 0.718}, "K2": {"Vzz_1e21_V_per_m2": -0.75, "asymmetry": 0.29, "isotope": "39K", "quadrupole_coupling_size_MHz": 1.09, "highest_NQR_line_MHz": 0.555}, "La": {"Vzz_1e21_V_per_m2": 5.43, "asymmetry": 0.16, "Vzz_axis": "at 65° to its shortest bond (to S)", "isotope": "139La", "quadrupole_coupling_size_MHz": 27.0, "highest_NQR_line_MHz": 5.78}, "Ac": {"Vzz_1e21_V_per_m2": 14.9, "asymmetry": 0.25}, "S1": {"Vzz_1e21_V_per_m2": -0.71, "asymmetry": 0.03, "isotope": "33S", "quadrupole_coupling_size_MHz": 1.19, "highest_NQR_line_MHz": 0.593}, "S2": {"Vzz_1e21_V_per_m2": 0.73, "asymmetry": 0.77, "isotope": "33S", "quadrupole_coupling_size_MHz": 1.22, "highest_NQR_line_MHz": 0.67}}}, "ground_state": {"method": "r²SCAN+rVV10", "program": "dft", "energy_above_hull_meV_per_atom": 4, "magnetic_order": "none"}, "run_times": {"this_property": ["r²SCAN+rVV10 single point with electric field gradients (8 atoms, 168 k-points): 32 s on 4 vCPUs (Intel Xeon)."]}}